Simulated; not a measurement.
{"formula": "Hf6MnSn2", "space_group": "P-62m", "property": "plasma frequency and Fermi velocity", "method": {"name": "r²SCAN", "program": "The DFT code and BoltzTraP2 26.3.1", "known_error": "In our tests on 28 metals, its plasma frequencies missed the measured ones by 13% in the median and were mostly too high, most of all in the magnets Fe and FeSn, at 1.7 and 2.6 times the measured."}, "notes": ["BoltzTraP2 interpolated the bands from 120 irreducible k-points. The sums over the Fermi surface are at 300 K, without spin–orbit coupling. The plasma frequency is Drude's, unscreened. All electrons are taken to have one mean free path λ, which isn't calculated. Correlations that make electrons heavier are left out.", "These are the figures of the magnetic order that is given, and can change much with that order.", "The remaining notes are on the crystal's structure and ground state.", "r²SCAN can give a metal moments that are too large, or that the real one lacks, and can choose the wrong order."], "values": {"plasma_frequency_eV": 3.05, "rms_fermi_velocity_1e5_m_per_s": 3.47, "resistivity_times_mean_free_path_1e-16_ohm_m2": 19.0, "lowest_plasma_frequency_eV": 1.85, "highest_plasma_frequency_eV": 4.59, "resistivity_times_mean_free_path_along_best_axis_1e-16_ohm_m2": 8.57, "resistivity_times_mean_free_path_along_worst_axis_1e-16_ohm_m2": 48.5, "spin_polarisation_of_current_percent": 18}, "structure": {"cell": {"a": 7.721, "c": 3.68}, "sites": [["Hf", "3f", 0.3916, 0, 0], ["Hf", "3g", 0.7576, 0, 0.5], ["Mn", "1a", 0, 0, 0], ["Sn", "2d", "1/3", "2/3", 0.5]], "relaxed_in": "r²SCAN", "starting_structure": "a calculated one from the Open Quantum Materials Database"}, "ground_state": {"method": "r²SCAN", "program": "dft", "energy_above_hull_meV_per_atom": 5, "magnetic_order": "ferromagnetic"}, "notes_on_the_results": {"notes": ["The plasma frequency is 1.85 eV in the ab plane and 4.59 along c, with a root mean square of 3.05.", "The resistivity times λ is 48.5 × 10⁻¹⁶ Ω m² in the ab plane and 8.57 along c, with a harmonic mean of 19.0.", "The mean plasma frequency is 2.34 eV for the majority spin and 1.96 eV for the minority spin, which add in squares. In these sums the two spins have 0.40 and 0.23 states per eV and atom, with root-mean-square velocities of 3.34 and 3.69 × 10⁵ m/s. With one relaxation time, the current's spin polarisation is 18%, in favour of the majority spin."]}, "run_times": {"this_property": ["r²SCAN single point with band energies, 3 runs (9 atoms, 672 k-points, spin-polarised): from 28 s (bands at 49 k-points) to 52 s (bands at 320 k-points) on 16 vCPUs (AMD EPYC), summing to 1.9 min.", "BoltzTraP2, band interpolation and Boltzmann transport, 2 runs (9 atoms, 14 bands): 5 s (49 irreducible k-points) and 5 s (120 irreducible k-points) on 4 vCPUs (AMD EPYC).", "Together these used 31 vCPU-minutes."]}}